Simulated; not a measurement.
{"formula": "K4Ru2OF10", "space_group": "I4/mmm", "property": "relaxed structure and formation energy", "method": {"name": "r²SCAN", "program": "dft", "known_error": "On oxides and halides in our tests, it missed measured formation enthalpies by 0.07 eV per atom and volumes by 1% on average. Its competing phases and elements may have used any of our builds. Put on one zero, their energies agreed within 0.13 meV per atom in nine of ten, but about one magnetic run in fifty ended in another state."}, "notes": ["A learned potential took the relaxation's first steps, and DFT finished it. No distortion of lower symmetry was looked for, except any that an order of spins or orbitals brings, so the crystal may be unstable against one.", "The hull is built from a list of measured and predicted phases of these elements, in the same method. Most of those were relaxed by a learned potential and then loosely by DFT, which in a few left the potential's cell as it was.", "In our tests the cohesive energies of 22 transition metals missed by 0.4 eV per atom on average, and a compound carries its elements' errors in proportion.", "A label such as K1 counts that element's sites, in the structure's order.", "The formation energy is relative to bcc K, hcp Ru, O₂ molecules and F₂ molecules.", "Our list of phases has no other structure of this formula, so none was compared."], "values": {"formation_energy_eV_per_atom": -2.498, "energy_above_hull_meV_per_atom": 21, "cohesive_energy_eV_per_atom": 4.12, "band_gap_eV": 0.81, "gap_is_direct": true, "least_direct_gap_eV": 0.81, "density_g_per_cm3": 3.38, "volume_Å3_per_atom": 16.31, "magnetic_order": "none", "dimensions_of_bonding": 3, "is_polar": false, "nearest_neighbours_Å": {"Ru–O": 1.76, "Ru–F": 1.89, "K–F": 2.82}, "neighbours": {"K1": "8 F at 2.82 Å and 2 O at 3.02 Å", "K2": "12 F (8 at 2.91 and 4 at 3.02 Å) [KF₁₂ cuboctahedron]", "Ru": "1 O at 1.76 Å and 5 F (1 at 1.89 and 4 at 1.97 Å) [RuOF₅ octahedron]", "O": "2 Ru at 1.76 Å (180° apart) and 4 K at 3.02 Å", "F1": "1 Ru at 1.89 Å and 4 K at 3.02 Å", "F2": "1 Ru at 1.97 Å and 4 K (2 at 2.82 and 2 at 2.91 Å)"}, "shortest_distances_of_other_pairs_Å": {"K–Ru": 3.49, "Ru–Ru": 3.52, "K–K": 3.81}, "lowest_mixture_of_other_formulas": [{"formula": "K2RuF6", "space_group": "P-3m1", "share_of_atoms": 0.529, "formation_energy_eV_per_atom": -2.597, "structure_is_by_analogy": true}, {"formula": "K2RuOF4", "space_group": "Pbam", "share_of_atoms": 0.471, "formation_energy_eV_per_atom": -2.431, "structure_is_by_analogy": true}], "energy_above_that_mixture_meV_per_atom": 21}, "structure": {"cell": {"a": 6.034, "c": 15.235}, "sites": [["K", "4c", 0, 0.5, 0], ["K", "4d", 0, 0.5, 0.25], ["Ru", "4e", 0, 0, 0.1156], ["O", "2a", 0, 0, 0], ["F", "4e", 0, 0, 0.24], ["F", "16m", 0.2309, 0.2309, 0.1205]], "relaxed_in": "r²SCAN", "before_relaxation": {"source": "a guess, made by putting other elements into another crystal's structure, and relaxing or resizing it with learned potentials", "space_group": "I4/mmm", "cell": {"a": 6.036, "c": 15.325}, "sites": [["K", "4c", 0, 0.5, 0], ["K", "4d", 0, 0.5, 0.25], ["Ru", "4e", 0, 0, 0.1143], ["O", "2a", 0, 0, 0], ["F", "4e", 0, 0, 0.2383], ["F", "16m", 0.2311, 0.2311, 0.1195]]}}, "notes_on_the_results": {"notes": ["Through its 1 O and 5 F, Ru shares a corner with 1 Ru (Ru–O–Ru 180°). That count leaves out K.", "The relaxed crystal is itself among the listed phases, one built by analogy with a form of K₄Ru₂OCl₁₀.", "No moments survive from a start with parallel spins. The first, coarse run had moments, which died in the relaxation.", "The band gap is direct, at the zone-boundary point k = (0.5, 0.5, 0). Here k is in the reciprocal axes of the conventional cell.", "At its size, the gap in r²SCAN is typically 20 to 40% too narrow, by our tests, and can be under half the real one."]}, "run_times": {"relaxation_and_ground_state": ["The learned potential PET-MAD, first guess at the structure, which DFT may not use (17 atoms): 15 s on 4 vCPUs (Intel Xeon).", "r²SCAN single point, 3 runs (17 atoms): from 16 s (147 k-points) to 28 s (6×6×6 k-mesh) on 4 vCPUs (Intel Xeon), summing to 66 s.", "r²SCAN relaxation, 2 runs (17 atoms, 75 k-points, spin-polarised, 6 steps): 9 to 21 s each on 16 vCPUs.", "r²SCAN single point with band energies (17 atoms, 75 k-points, bands at 60 k-points): 8 s on 16 vCPUs (AMD EPYC).", "r²SCAN single point with band energies (17 atoms, 75 k-points, bands at 19 k-points): 26 s on 4 vCPUs (Intel Xeon).", "Together these used 17 vCPU-minutes."]}}